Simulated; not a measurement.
{"formula": "NiGaSn", "space_group": "F-43m", "property": "Mössbauer parameters", "of": {"nucleus": "119Sn"}, "method": {"name": "r²SCAN", "program": "dft", "known_error": "In our tests its isomer shifts missed 27 measured ones by 0.12 mm/s on average, and its splittings were typically a quarter off, and too large for tin(II)."}, "notes": ["The parameters are for atoms at rest. Velocities are for the γ ray of 23.87 keV.", "The isomer shift is against CaSnO₃ or SnO₂, from the density at the nucleus by a straight line that is fitted to the measured shifts of 27 sites. How well it ranks similar crystals hasn't been tested.", "The values leave out spin–orbit coupling.", "The remaining notes are on the crystal's structure and ground state.", "r²SCAN puts grey tin, the reference for Sn, about 0.1 eV per atom too far below white tin, the metal (against the real difference in Mehl et al., arXiv:2010.07168). So a metal's formation energy can be about 0.1 eV too high for each Sn atom, as our fit to measured intermetallics also finds, with a wide scatter. That changes its energy above the hull only where elemental Sn is a competing phase."], "values": {"sites": {"Sn": {"isomer_shift_mm_per_s": 1.69, "quadrupole_splitting_mm_per_s": 0}}}, "structure": {"cell": {"a": 5.909}, "sites": [["Ni", "4a", 0, 0, 0], ["Ga", "4c", 0.25, 0.25, 0.25], ["Sn", "4d", 0.75, 0.75, 0.75]], "relaxed_in": "r²SCAN", "starting_structure": "a calculated one from the Open Quantum Materials Database"}, "ground_state": {"method": "r²SCAN", "program": "dft", "energy_above_hull_meV_per_atom": 44, "magnetic_order": "none"}, "notes_on_the_results": {"notes": ["By Löwdin's projections, Sn's valence shell holds 1.29 s and 2.64 p electrons. These counts move charge from anions to cations, so they compare only between sites with like neighbours, and to about 0.03 electron. In a few test crystals an s electron was worth about +3.6 mm/s of shift, and a p electron −0.4."]}, "run_times": {"this_property": ["r²SCAN single point with electric field gradients, 2 runs (3 atoms): 15 s (20×20×20 k-mesh) and 33 s (27×27×27 k-mesh) on 4 vCPUs (AMD EPYC).", "r²SCAN single point (3 atoms, 16×16×16 k-mesh): 13 s on 4 vCPUs (AMD EPYC).", "Together these used 4.1 vCPU-minutes."]}}